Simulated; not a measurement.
{"formula": "HfGeTe4", "space_group": "Cmc2_1", "property": "Bader charges", "method": {"name": "r²SCAN+rVV10, with Bader's analysis of the density", "program": "our DFT code", "known_error": "In our tests on over 100 crystals, our DFT code's and VASP's mean charges of an element differed by 0.01 e in the median, and by about 0.3 e at most, in perchlorates, where our DFT code's match a calculation with all the electrons."}, "notes": ["Sites are numbered by element in the order of the structure's list, and are given only where an element's atoms differ by 0.05 e or more.", "A Bader charge is not an oxidation state: in a salt it's usually smaller, and in an alloy it also counts how the atoms share the space.", "Our own script averages the atoms' charges, and gives any maximum of the density on a bond between two like atoms of a non-metal or metalloid to those atoms.", "The values leave out spin–orbit coupling.", "The remaining notes are on the crystal's structure and ground state.", "With spin–orbit coupling a gap in r²SCAN+rVV10 is usually too narrow, so it needn't be nearer the real one than the gap without."], "caution": "The crystal's structure or ground state is in some doubt; see the notes after the results.", "structure": {"cell": {"a": 3.996, "b": 16.154, "c": 11.028}, "sites": [["Hf", "4a", 0, 0.1531, 0], ["Ge", "4a", 0, 0.2716, 0.1893], ["Te", "4a", 0, 0.1208, 0.7276], ["Te", "4a", 0, 0.2231, 0.4237], ["Te", "4a", 0, 0.3982, 0.6869], ["Te", "4a", 0, 0.4805, 0.4696]], "relaxed_in": "r²SCAN+rVV10", "starting_structure": "a measured one from the Crystallography Open Database"}, "values": {"mean_charges_e": {"Hf": 1.74, "Ge": 0.21, "Te": -0.49}, "charges_of_unlike_sites_e": {"Te1": -0.44, "Te2": -0.7, "Te3": -0.41, "Te4": -0.4}, "mean_basin_volumes_Å3": {"Hf": 14.6, "Ge": 19.7, "Te": 35.9}}, "ground_state": {"method": "r²SCAN+rVV10", "program": "our DFT code", "energy_above_hull_meV_per_atom": 0, "magnetic_order": "none"}, "notes_on_the_results": {"notes": ["The remaining notes are on the crystal's structure and ground state.", "In r²SCAN+rVV10, a gap as narrow as this crystal's is often half the real one, or less."]}, "run_times": {"this_property": ["Our DFT code, r²SCAN+rVV10 single point with Bader charges (12 atoms, 120 k-points): 53 s on 4 vCPUs (AMD EPYC)."]}}